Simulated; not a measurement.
{"formula": "ScHfZnGa", "space_group": "P4mm", "property": "orbital make-up of the electronic states", "method": {"name": "r²SCAN, with Löwdin's projections of the states", "program": "our DFT code", "known_error": "In our tests on 61 crystals, our DFT code and VASP agreed within 0.05 eV on a centre and 1 point on a share nine times in ten, but another choice of orbitals often changes a share by 10 to 60% of itself, and typically moves a centre by 0.1 eV, or by 0.3 for an early metal's d and 0.7 for a metal's p."}, "notes": ["Our DFT code projects the states on free atoms' orbitals, made orthogonal by Löwdin's method, and our own script averages over energy, so counts and shares are approximate.", "A shell's centre is the mean energy of the middle 80% of its filled states, over all its element's atoms, and its marks are the means around their 10% and 90% points. Its count includes its share of the bonds, so a formally empty shell has one too.", "In our tests against measurement (in arXiv:1505.05245 and arXiv:2007.11150), r²SCAN put the d states of Zn and Cd 1.6 to 3.2 eV too high.", "Energies are from the Fermi level, and states are counted down to −17 eV. A shell may have gaps between its marks, so its centre is a mean and needn't be a level. Weight in a distant band can pull a mark far out, and the centre too.", "Densities of states are of both spins, and are converged to about 5%, except beside narrow peaks and in dips. Those at the Fermi level are averaged over about 0.1 eV, so beside a steep edge they take in its tail.", "The rest of the states lies in shells that aren't named, such as most elements' outer s, or in no orbital, as between the atoms. Most metals' empty p shells aren't projected on, so their neighbours' counts and shares take in part of that weight.", "The d shell of Sc is wide enough to take in part of the neighbours' states, so its weight in the filled states and at the Fermi level can be too high.", "These states are calculated without spin–orbit coupling, which would split Hf 5d."], "caution": "The crystal's structure or ground state is in some doubt; see the notes after the results.", "values": {"filled_shells": {"Sc 3d": {"electrons_per_atom": 2.0, "centre_eV": -1.98, "lower_mark_eV": -5.6, "upper_mark_eV": -0.4}, "Hf 5d": {"electrons_per_atom": 3.4, "centre_eV": -2.24, "lower_mark_eV": -6.0, "upper_mark_eV": -0.5}, "Zn 3d": {"electrons_per_atom": 9.9, "centre_eV": -7.61, "lower_mark_eV": -7.8, "upper_mark_eV": -7.4}, "Ga 4s": {"electrons_per_atom": 1.2, "centre_eV": -7.04, "lower_mark_eV": -9.0, "upper_mark_eV": -3.9}, "Ga 4p": {"electrons_per_atom": 2.5, "centre_eV": -2.98, "lower_mark_eV": -6.7, "upper_mark_eV": -1.1}}, "states_at_the_fermi_level_per_eV_per_atom": 0.25, "mean_states_per_eV_per_atom_in_ranges_from_the_fermi_level": {"−1.5 to 0 eV": 0.54, "−0.3 to 0 eV": 0.26, "0 to 0.3 eV": 0.42, "0 to 1.5 eV": 0.9}, "shares_at_the_fermi_level_percent": {"Sc 3d": 51, "Hf 5d": 28, "Ga 4p": 6, "Ga 4s": 2, "Zn 3d": 1, "the rest": 11}, "states_at_the_fermi_level_per_eV_per_atom_of_its_element": {"Sc 3d": 0.51, "Hf 5d": 0.28, "Zn 3d": 0.007, "Ga 4s": 0.023, "Ga 4p": 0.062}}, "structure": {"cell": {"a": 3.285, "c": 6.692}, "sites": [["Sc", "1a", 0, 0, 0], ["Hf", "1a", 0, 0, 0.4936], ["Zn", "1b", 0.5, 0.5, 0.2466], ["Ga", "1b", 0.5, 0.5, 0.7486]], "relaxed_in": "r²SCAN", "starting_structure": "a calculated one from the Alexandria database"}, "ground_state": {"method": "r²SCAN", "program": "our DFT code", "energy_above_hull_meV_per_atom": 82, "magnetic_order": "ferromagnetic", "kind_of_order_is_decided_in_this_method": false}, "notes_on_the_results": {"notes": ["Within 1.5 eV of the Fermi level the density of states, per eV and atom and averaged over about 0.1 eV, is highest (1.18) at +1.20 eV. Within 1.5 eV of the Fermi level it is lowest (0.21) at −0.05 eV.", "The remaining notes are on the crystal's structure and ground state.", "The magnetic order is undecided, since the lowest states are too close to rank with confidence. DFT often gives a metal weak moments that the real one lacks, so this one's may not be real."]}, "run_times": {"this_property": ["Our DFT code, r²SCAN single point with density of states (4 atoms, 726 k-points, 4,000-point k-mesh for the density of states, spin-polarised): 85 s on 4 vCPUs (Intel Xeon)."]}}